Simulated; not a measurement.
{"formula": "Eu2SiS4", "space_group": "P2_1/m", "property": "phonon spectrum", "method": {"name": "harmonic phonons by finite displacements in r²SCAN", "program": "Our DFT code for the forces and phonopy 4.13 for the interpolation, with our own scripts for the force constants and sums", "known_error": "In our tests of r²SCAN, 11 of 136 crystals with a measured structure had an imaginary mode, and in 7 crystals whose lowest mode was at 20i to 73i cm⁻¹, VASP's lay within 9 cm⁻¹ of it."}, "notes": ["The force constants are from frozen waves at 8 distinct wavevectors, on a superlattice that is at least 13 Å across.", "The LO–TO splitting is from Born charges and ε∞ found by perturbation theory in our DFT code with PBEsol+U, on the crystal as relaxed in PBEsol+U, with a U of 8.8 eV on Eu, so the longitudinal modes and the highest frequency are less sure than the rest.", "The optical frequencies at Γ are without the shift of the longitudinal modes.", "The zone's boundary is listed only where a wave doubles the cell.", "The dispersion's lines are in the reciprocal axes of the conventional cell, and run from Γ up to the wave that doubles the primitive cell. A point with * is interpolated, which is least sure for the lowest branches, and can make a real mode imaginary. At ζ = 0 the longitudinal modes have their shift for that direction.", "A negative frequency is an imaginary one.", "Wavevectors q are in the reciprocal axes of the conventional cell.", "The remaining notes are on the crystal's structure and ground state.", "r²SCAN can make the volume of a compound of divalent Eu 5% too small.", "r²SCAN puts europium's filled 4f states too high, so the real gap may be much wider than r²SCAN's.", "r²SCAN can choose the wrong magnetic order, or give one to a crystal that really has none."], "caution": "Some of these results are doubtful; see the notes after them.", "structure": {"cell": {"a": 6.547, "b": 6.584, "c": 8.09, "beta": 108.09}, "sites": [["Eu", "2e", 0.2175, 0.25, 0.0503], ["Eu", "2e", 0.2713, 0.25, 0.5693], ["Si", "2e", 0.7762, 0.25, 0.2012], ["S", "2e", 0.5821, 0.25, 0.3685], ["S", "2e", 0.6067, 0.25, 0.9317], ["S", "4f", 0.009, -0.0003, 0.7391]], "relaxed_in": "r²SCAN", "starting_structure": "a measured one from the Crystallography Open Database"}, "values": {"has_imaginary_modes": true, "most_imaginary_frequency_cm-1": -41, "most_imaginary_at": "Γ", "highest_frequency_cm-1": 564, "optical_frequencies_at_gamma_cm-1": [-41, 24, 37, 61, 62, 72, 77, 79, 93, 94, 99, 108, 120, 135, 143, 147, 157, 160, 163, 165, 166, 188, 211, 214, 217, 221, 221, 264, 274, 284, 290, 405, 406, 516, 518, 519, 522, 536, 540], "highest_longitudinal_frequency_at_gamma_cm-1": 564, "frequencies_at_zone_boundary_cm-1": {"q = (1/2, 0, 1/2)": [-23, 25, 27, 29, 34, 52, 55, 70, 71, 79, 82, 83, 90, 99, 103, 115, 141, 143, 152, 154, 159, 160, 163, 180, 197, 208, 213, 218, 221, 222, 269, 271, 287, 288, 403, 407, 517, 518, 518, 526, 547, 553], "q = (1/2, 0, 0)": [-22, -13, 20, 41, 56, 61, 65, 68, 71, 76, 78, 79, 89, 99, 109, 114, 139, 143, 150, 151, 157, 165, 168, 174, 191, 212, 219, 219, 222, 222, 263, 275, 283, 293, 406, 407, 516, 519, 519, 523, 548, 556], "q = (0, 0, 1/2)": [-9, 12, 34, 48, 48, 51, 52, 68, 74, 75, 78, 87, 88, 90, 106, 122, 133, 142, 158, 162, 162, 164, 165, 171, 197, 208, 216, 218, 218, 221, 270, 272, 287, 287, 404, 406, 515, 518, 523, 529, 536, 556], "q = (0, 1/2, 0)": [38, 38, 48, 48, 52, 52, 67, 67, 74, 74, 92, 92, 99, 99, 107, 107, 138, 138, 145, 145, 164, 164, 198, 198, 210, 210, 210, 210, 236, 236, 266, 266, 275, 275, 400, 400, 519, 519, 524, 524, 539, 539], "q = (0, 1/2, 1/2)": [40, 40, 46, 46, 65, 65, 69, 69, 76, 76, 85, 85, 98, 98, 104, 104, 136, 136, 148, 148, 164, 164, 196, 196, 213, 213, 215, 215, 232, 232, 266, 266, 274, 274, 400, 400, 516, 516, 523, 523, 544, 544], "q = (1/2, 1/2, 0)": [42, 42, 48, 48, 61, 61, 62, 62, 72, 72, 93, 93, 96, 96, 105, 105, 138, 138, 146, 146, 168, 168, 198, 198, 208, 208, 217, 217, 230, 230, 266, 266, 275, 275, 400, 400, 520, 520, 532, 532, 536, 536], "q = (1/2, 1/2, 1/2)": [45, 45, 51, 51, 59, 59, 70, 70, 77, 77, 83, 83, 90, 90, 103, 103, 142, 142, 148, 148, 166, 166, 197, 197, 208, 208, 215, 215, 231, 231, 267, 267, 275, 275, 399, 399, 524, 524, 529, 529, 534, 534]}, "dispersion_cm-1": {"(ζ, 0, 0)": {"ζ = 0": [-41, 0, 0, 0, 24, 37, 61, 62, 74, 77, 79, 93, 94, 99, 109, 120, 143, 147, 157, 160, 161, 163, 166, 173, 188, 211, 214, 217, 221, 223, 264, 274, 284, 297, 406, 409, 516, 518, 519, 523, 536, 564], "ζ = 1/4*": [-35, 12, 18, 38, 40, 45, 62, 64, 71, 74, 80, 88, 92, 99, 110, 117, 141, 145, 151, 156, 158, 164, 167, 174, 189, 213, 216, 218, 222, 222, 264, 274, 283, 295, 406, 408, 516, 518, 519, 523, 541, 561], "ζ = 1/2": [-22, -13, 20, 41, 56, 61, 65, 68, 71, 76, 78, 79, 89, 99, 109, 114, 139, 143, 150, 151, 157, 165, 168, 174, 191, 212, 219, 219, 222, 222, 263, 275, 283, 293, 406, 407, 516, 519, 519, 523, 548, 556]}, "(0, ζ, 0)": {"ζ = 0": [0, 0, 0, 24, 37, 61, 62, 66, 72, 77, 79, 93, 94, 99, 108, 120, 135, 143, 147, 157, 160, 165, 166, 173, 188, 211, 214, 221, 221, 231, 264, 274, 284, 290, 405, 406, 518, 519, 522, 536, 537, 540], "ζ = 1/4*": [18, 28, 36, 39, 45, 63, 66, 70, 72, 72, 82, 92, 94, 100, 105, 119, 136, 142, 143, 152, 164, 165, 177, 185, 198, 211, 213, 214, 230, 234, 264, 271, 280, 284, 403, 403, 519, 520, 521, 531, 538, 539], "ζ = 1/2": [38, 38, 48, 48, 52, 52, 67, 67, 74, 74, 92, 92, 99, 99, 107, 107, 138, 138, 145, 145, 164, 164, 198, 198, 210, 210, 210, 210, 236, 236, 266, 266, 275, 275, 400, 400, 519, 519, 524, 524, 539, 539]}, "(0, 0, ζ)": {"ζ = 0": [-41, 0, 0, 0, 24, 37, 61, 62, 74, 77, 79, 93, 94, 99, 112, 120, 135, 147, 157, 160, 162, 163, 166, 178, 188, 211, 214, 217, 221, 222, 268, 274, 284, 292, 405, 406, 516, 518, 519, 534, 536, 560], "ζ = 1/4*": [-33, 21, 28, 31, 34, 42, 59, 65, 69, 78, 82, 84, 92, 104, 105, 121, 134, 144, 158, 159, 163, 164, 167, 174, 192, 212, 213, 217, 221, 221, 269, 273, 285, 290, 404, 407, 515, 518, 521, 532, 536, 558], "ζ = 1/2": [-9, 12, 34, 48, 48, 51, 52, 68, 74, 75, 78, 87, 88, 90, 106, 122, 133, 142, 158, 162, 162, 164, 165, 171, 197, 208, 216, 218, 218, 221, 270, 272, 287, 287, 404, 406, 515, 518, 523, 529, 536, 556]}}, "density_of_states": {"bin_width_cm-1": 40, "percent_of_modes": [6, 18, 13, 10, 10, 13, 7, 3, 0, 0, 4, 0, 4, 10, 0], "percent_imaginary": 0.6}, "mean_frequency_cm-1": null, "zero_point_energy_meV_per_atom": null, "vibrational_entropy_J_per_K_mol_atoms": null, "isochoric_heat_capacity_J_per_K_mol_atoms": null}, "ground_state": {"method": "r²SCAN", "program": "our DFT code", "energy_above_hull_meV_per_atom": 0, "magnetic_order": "ferromagnetic"}, "notes_on_the_results": {"notes": ["There are imaginary modes at 4 of the 8 wavevectors that were calculated. The lowest calculated mode is 41i cm⁻¹ at Γ. It has 74% of its kinetic energy on S and 22% on Eu, and moves the atoms mostly along b. S moves furthest. So the crystal would distort at 0 K, unless zero-point motion prevents it. Heat can make such a structure stable, which harmonic phonons can't show.", "The sums over the modes don't count as values, since they need every mode to be real. With every imaginary mode, which is 0.6% of all, taken as a real one of the same size, the sums over the zone give a mean frequency of 208 cm⁻¹, a zero-point energy of 38.8 meV per atom, and at 298 K an entropy of 34.1 and a heat capacity of 22.2 J/(K·mol of atoms). The lowest gap in the spectrum runs from 122 to 133 cm⁻¹.", "The forces are those of its calculated ferromagnetic order at 0 K."]}, "run_times": {"this_property": ["Our DFT code, r²SCAN single point, 110 runs (spin-polarised): from 31 s (14 atoms, 192 k-points) to 3.3 min (28 atoms, 96 k-points) on 16 vCPUs, summing to 3.5 h.", "Our DFT code, PBEsol+U single point (14 atoms, 30 k-points, spin-polarised): 15 s on 4 vCPUs (AMD EPYC).", "Our DFT code, PBEsol+U single point (14 atoms, 120 k-points, spin-polarised): 14 s on 16 vCPUs (AMD EPYC).", "Our DFT code, PBEsol+U relaxation (14 atoms, 30 k-points, spin-polarised, 6 steps): 13 s on 16 vCPUs (AMD EPYC).", "Our DFT code, PBEsol+U single point with band energies, 2 runs (14 atoms, 120 k-points, spin-polarised): 17 s (bands at 21 k-points) and 26 s (bands at 76 k-points) on 16 vCPUs (AMD EPYC).", "Our DFT code, PBEsol+U DFPT permittivity and Born charges with their ground state (14 atoms, 48 k-points, further k-points of its own for the field's response, spin-polarised): 2.1 min on 16 vCPUs (AMD EPYC).", "phonopy, phonon spectrum and thermal properties from given force constants (14 atoms): 3 s on 4 vCPUs (AMD EPYC).", "phonopy, phonon density of states from given force constants (14 atoms): 2 s on 4 vCPUs (AMD EPYC).", "phonopy, phonon dispersion from given force constants (14 atoms): 1 s on 4 vCPUs (AMD EPYC).", "Together these used 57 vCPU-hours."]}}